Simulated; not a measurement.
{"formula": "Ba2LuSbO6", "space_group": "Fm-3m", "property": "electric field gradients and quadrupole couplings", "method": {"name": "r²SCAN", "program": "dft", "known_error": "In our tests on 74 crystals, 83 quadrupole couplings of various elements lay typically 10% from the measured ones, and within 25% four times in five, though small ones can be far off."}, "notes": ["The gradients are for atoms at rest. Vzz is the tensor's principal value of largest size. A coupling is the size of eQVzz/h, for the isotope's tabulated quadrupole moment Q (Stone, IAEA, INDC(NDS)-0833, 2021).", "Spin–orbit coupling is left out, which can move the gradients at and beside Lu and Sb. In our tests it moved some heavy elements' by next to nothing, and Bi's in Bi₂Se₃ by over half.", "The remaining notes are on the crystal's structure and ground state.", "The gap in r²SCAN is typically 20 to 30% too narrow, by our tests."], "caution": "The crystal's structure or ground state is in some doubt; see the notes after the results.", "values": {"sites": {"Ba": {"Vzz_1e21_V_per_m2": 0.0}, "Lu": {"Vzz_1e21_V_per_m2": 0.0}, "Sb": {"Vzz_1e21_V_per_m2": 0.0}, "O": {"Vzz_1e21_V_per_m2": 7.14, "asymmetry": 0.0, "Vzz_axis": "along ⟨100⟩ (along its bonds to Lu and Sb)", "isotope": "17O", "quadrupole_coupling_size_MHz": 4.42, "highest_NQR_line_MHz": 1.33}}}, "structure": {"cell": {"a": 8.365}, "sites": [["Ba", "8c", 0.25, 0.25, 0.25], ["Lu", "4a", 0, 0, 0], ["Sb", "4b", 0.5, 0.5, 0.5], ["O", "24e", 0.2617, 0, 0]], "relaxed_in": "r²SCAN", "starting_structure": "a calculated one from the Materials Project"}, "ground_state": {"method": "r²SCAN", "program": "dft", "energy_above_hull_meV_per_atom": 0, "magnetic_order": "none"}, "notes_on_the_results": {"notes": ["Among the atoms of O, Vzz lies along 3 different directions.", "By Löwdin's projections, O's p orbital along the axis of Vzz holds 1.56 electrons, and the two across it 1.74 each on average. These counts move charge from anions to cations, so they compare only between sites with like neighbours, and to about 0.03 electron. In our tests an imbalance of under 0.2 electron followed the gradient poorly.", "The remaining notes are on the crystal's structure and ground state.", "Learned potentials relaxed some other structures of this formula and put them higher, and DFT didn't calculate them, so one may still be lower."]}, "run_times": {"this_property": ["r²SCAN single point with electric field gradients (10 atoms, 7×7×7 k-mesh): 8 s on 4 vCPUs (AMD EPYC).", "r²SCAN single point (10 atoms, 7×7×7 k-mesh): 9 s on 4 vCPUs (AMD EPYC).", "Together these used 68 vCPU-seconds."]}}